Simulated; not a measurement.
{"formula": "LaCu7O12", "space_group": "Im-3", "property": "electronic permittivity and Born charges", "method": {"name": "HSE06 perturbation theory, with the ions held, on the structure from r²SCAN, in its magnetic order", "program": "dft", "known_error": "In our tests of HSE06 on 15 magnetic insulators, beside four in which it gave no value or didn't finish, the electronic permittivity was typically 6% from the measured one, and no crystal's mean error was much over 10%, except in two compounds of Eu, whose values were 20 and 51% too high."}, "notes": ["The structure's stability wasn't tested in HSE06.", "The remaining notes are on the crystal's structure and ground state.", "r²SCAN can choose the wrong magnetic order, or give one to a crystal that really has none."], "caution": "Some of these results are doubtful; see the notes after them.", "values": {"electronic_permittivity": null, "refractive_index": null, "principal_refractive_indices": null, "birefringence": null, "reflectance_below_the_gap": null, "electronic_polarisability_Å3_per_formula_unit": null, "electronic_permittivity_tensor": null, "born_charges_e": null}, "structure": {"cell": {"a": 7.291}, "sites": [["La", "2a", 0, 0, 0], ["Cu", "6b", 0, 0.5, 0.5], ["Cu", "8c", 0.25, 0.25, 0.25], ["O", "24g", 0, 0.1723, 0.3132]], "relaxed_in": "r²SCAN", "starting_structure": "a calculated one from the Alexandria database"}, "ground_state": {"method": "r²SCAN", "program": "dft", "energy_above_hull_meV_per_atom": 4, "magnetic_order": "antiferromagnetic"}, "notes_on_the_results": {"notes": ["The numbers that follow are only as calculated, and are too unsure to count as results. The response to a field didn't converge with the k-points of our usual mesh, and a run on a finer one gave no result.", "Electronic permittivity ε∞, with the ions held: 12.06. Well below the gap and above the vibrations, the mean gives a refractive index of 3.473.", "Born charges in e, as means over directions: La +4.16, Cu1 +2.30 (principal values +0.15, +2.49 and +4.26), Cu2 +3.67, O −2.15 (principal values −2.98, −2.39 and −1.06).", "Where the gap without exact exchange is narrow or closed, as it is here, HSE06's electronic permittivity can be far off.", "The remaining notes are on the crystal's structure and ground state.", "Without a U, the gap in r²SCAN of a compound with moments on an open d shell can be several times too narrow."]}, "run_times": {"this_property": ["HSE06 single point (40 atoms, 3×3×3 k-mesh, spin-polarised): 98 s on 16 vCPUs (AMD EPYC).", "HSE06 DFPT permittivity and Born charges with their ground state (40 atoms, 3×3×3 k-mesh, spin-polarised): 27 min on 32 vCPUs (AMD EPYC).", "PBEsol+U single point, 6 runs (40 atoms, 32 k-points, spin-polarised): 25 to 83 s each on 4 vCPUs (AMD EPYC), summing to 6.3 min.", "PBEsol+U single point (40 atoms, 5×5×5 k-mesh, spin-polarised): 17 s on 16 vCPUs (AMD EPYC).", "PBEsol+U search for the lowest filling of the orbitals (40 atoms, 2×2×2 k-mesh, spin-polarised, light settings): 66 s on 4 vCPUs (AMD EPYC).", "PBEsol+U single point with band energies, 3 runs (40 atoms, 5×5×5 k-mesh, spin-polarised): from 22 s (bands at 19 k-points) to 33 s (bands at 37 k-points) on 16 vCPUs (AMD EPYC), summing to 80 s.", "HSE06 DFPT permittivity and Born charges with their ground state, unfinished (40 atoms, 5×5×5 k-mesh, spin-polarised): 10 h on 32 vCPUs (AMD EPYC).", "Together these used 344 vCPU-hours."]}}